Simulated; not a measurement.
{"formula": "YTeF", "space_group": "P4/nmm", "property": "electric field gradients and quadrupole couplings", "method": {"name": "r²SCAN", "program": "dft", "known_error": "In our tests on 74 crystals, 83 quadrupole couplings of various elements lay typically 10% from the measured ones, and within 25% four times in five, though small ones can be far off."}, "notes": ["The gradients are for atoms at rest. Vzz is the tensor's principal value of largest size.", "Spin–orbit coupling is left out, which can move the gradients at and beside Te. In our tests it moved some heavy elements' by next to nothing, and Bi's in Bi₂Se₃ by over half.", "The remaining notes are on the crystal's structure and ground state.", "The gap in r²SCAN is typically 20 to 30% too narrow, by our tests.", "With spin–orbit coupling a gap in r²SCAN is usually too narrow, so it needn't be nearer the real one than the gap without."], "caution": "The crystal's structure or ground state is in some doubt; see the notes after the results.", "values": {"sites": {"Y": {"Vzz_1e21_V_per_m2": 6.18, "asymmetry": 0.0}, "Te": {"Vzz_1e21_V_per_m2": -7.22, "asymmetry": 0.0}, "F": {"Vzz_1e21_V_per_m2": 0.59, "asymmetry": 0.0, "Vzz_axis": "along c"}}}, "structure": {"origin_choice": 2, "cell": {"a": 3.892, "c": 9.146}, "sites": [["Y", "2c", 0.25, 0.25, 0.1624], ["Te", "2c", 0.25, 0.25, 0.6824], ["F", "2a", 0.75, 0.25, 0]], "relaxed_in": "r²SCAN", "starting_structure": "a calculated one from the Alexandria database"}, "ground_state": {"method": "r²SCAN", "program": "dft", "energy_above_hull_meV_per_atom": 98, "magnetic_order": "none"}, "notes_on_the_results": {"notes": ["By Löwdin's projections, F's p orbital along the axis of Vzz holds 1.86 electrons, and the two across it 1.88 each on average. These counts move charge from anions to cations, so they compare only between sites with like neighbours, and to about 0.03 electron. In our tests an imbalance of under 0.2 electron followed the gradient poorly.", "The remaining notes are on the crystal's structure and ground state.", "The crystal's relaxation moved far from the starting structure.", "Another structure of this formula, one built by analogy in space group P2_1/m, lies 49 meV per atom below the crystal."]}, "run_times": {"this_property": ["r²SCAN single point with electric field gradients (6 atoms, 256 k-points): 7 s on 4 vCPUs (AMD EPYC).", "r²SCAN single point (6 atoms, 256 k-points): 8 s on 4 vCPUs (AMD EPYC).", "Together these used 60 vCPU-seconds."]}}